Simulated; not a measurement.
{"formula": "Cs3ScSb2", "space_group": "Ibam", "property": "lattice thermal conductivity", "of": {"temperature_K": 300}, "method": {"name": "the phonons' Boltzmann equation by relaxation times, with three-phonon and isotope scattering, and wave-like tunnelling between branches, on forces from r²SCAN+rVV10", "program": "The DFT code and phono3py 4.13, with our own scripts for the force constants", "known_error": "In our tests near 300 K, some in PBEsol, crystals that were too anharmonic for this method or had imaginary modes came out at 0.3 to 4 times the measured value."}, "notes": ["The crystal is taken as perfectly ordered, and any mixing of its elements on one kind of site, as in a solid solution, would usually lower the conductivity, and greatly if their masses differ widely.", "An element's sites are numbered in the order in which the structure lists them.", "Wavevectors q are in the reciprocal axes of the conventional cell.", "The values leave out spin–orbit coupling.", "The remaining notes are on the crystal's structure and ground state.", "Without spin–orbit coupling, a narrow gap in r²SCAN+rVV10 of a compound of Sb, Te, Hg or Tl can be too wide as well as too narrow."], "caution": "Some of these results are doubtful; see the notes after them.", "structure": {"cell": {"a": 8.991, "b": 16.559, "c": 7.503}, "sites": [["Cs", "4a", 0, 0, 0.25], ["Cs", "8j", 0.2254, 0.3207, 0], ["Sc", "4b", 0.5, 0, 0.25], ["Sb", "8j", 0.1771, 0.592, 0]], "relaxed_in": "r²SCAN+rVV10", "starting_structure": "a guess, made by putting other elements into another crystal's structure, and relaxing or resizing it with learned potentials"}, "values": {"conductivity_W_per_m_K": null}, "ground_state": {"method": "r²SCAN+rVV10", "program": "dft", "energy_above_hull_meV_per_atom": 0, "magnetic_order": "none"}, "notes_on_the_results": {"notes": ["The conductivity isn't settled, since the fitted force constants give imaginary phonons, among them one of 5i cm⁻¹ at q = (1/2, 0, 0) (in the Brillouin zone of Ibam), with 80% of its kinetic energy on Cs (45% on Cs2 and 35% on Cs1) and 19% on Sb, which may be the fit's error or a real instability.", "With the imaginary modes simply left out, phono3py gives 0.52 W/(m K) at 300 K, as a mean over directions, with principal values from 0.33 to 0.79. That is by relaxation times and tunnelling, and without four-phonon scattering. It may be far off, and counts as no value. In our test in DFT, five real crystals with modes of up to 110i cm⁻¹ came out at 0.3 to 1.9 times their measured conductivities.", "Its harmonic spectrum, by frozen waves, leaves it unsettled whether any mode is imaginary. The lowest came out at 4i cm⁻¹ at q = (1/2, 0, 0)."]}, "run_times": {"this_property": ["Drawing of randomly displaced supercells: 1 s on 4 vCPUs (AMD EPYC).", "r²SCAN+rVV10 single point, 122 runs: from 9 s (36 atoms, 4 k-points) to 78 s (60 atoms, 4 k-points) on 16 vCPUs (Intel Xeon), summing to 51 min.", "r²SCAN DFPT permittivity and Born charges with their ground state (12 atoms, 48 k-points, further k-points of its own for the field's response): 2.0 min on 16 vCPUs (Intel Xeon).", "phono3py, harmonic phonons, after a fit of force constants to given forces (12 atoms, 810 q-points): 41 s on 16 vCPUs (AMD EPYC).", "phono3py, phonon Boltzmann transport by relaxation times with three-phonon scattering, after a fit of force constants to given forces (12 atoms, 810 q-points): 2.2 min on 16 vCPUs (AMD EPYC).", "Together these used 15 vCPU-hours."]}}